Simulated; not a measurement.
{"formula": "Zn2AuGaTe4", "space_group": "I-42m", "property": "Mössbauer parameters", "of": {"nucleus": "197Au"}, "method": {"name": "r²SCAN+rVV10", "program": "dft", "known_error": "Those of linear gold(I) were 11 to 38% too small, and those of square-planar gold(III) up to 1.9 mm/s off, most of all where the measured one is near zero."}, "notes": ["Spin–orbit coupling is left out, which can move the gradients at and beside Au and Te. In our tests it moved some heavy elements' by next to nothing, and Bi's in Bi₂Se₃ by over half.", "The remaining notes are on the crystal's structure and ground state.", "Without spin–orbit coupling, a narrow gap in r²SCAN+rVV10 of a compound of Sb, Te, Hg or Tl can be too wide as well as too narrow.", "With spin–orbit coupling a gap in r²SCAN+rVV10 is usually too narrow, so it needn't be nearer the real one than the gap without."], "structure": {"cell": {"a": 6.161, "c": 12.129}, "sites": [["Au", "2a", 0, 0, 0], ["Zn", "4d", 0, 0.5, 0.25], ["Ga", "2b", 0, 0, 0.5], ["Te", "8i", 0.2562, 0.2562, 0.1274]], "relaxed_in": "r²SCAN+rVV10", "starting_structure": "a guess, made by putting other elements into a known structure and scaling its cell"}, "values": {"sites": {"Au": {"isomer_shift_mm_per_s": null, "quadrupole_splitting_mm_per_s": 0.21, "Vzz_1e21_V_per_m2": 1.95, "asymmetry": 0, "Vzz_axis": "along c"}}}, "ground_state": {"method": "r²SCAN+rVV10", "program": "dft", "energy_above_hull_meV_per_atom": 32, "magnetic_order": "none"}, "notes_on_the_results": {"notes": ["The parameters are for atoms at rest. Velocities are for the γ ray of 77.3 keV. The splitting has the sign of eQVzz, for the ground level's tabulated quadrupole moment Q of +547 mb (Stone, IAEA, INDC(NDS)-0833, 2021).", "At Au the isomer shift comes out as −0.87 mm/s.", "By Löwdin's projections in the DFT code, Au's d orbitals hold 9.82 electrons, and dxy + dx²−y² − (dxz + dyz)/2 − dz² is +0.01, with z along the axis of Vzz. These counts move charge from anions to cations, so they compare only between sites with like neighbours, and to about 0.03 electron. A positive imbalance makes Vzz more positive, but uneven p orbitals, which aren't counted, often outweigh it.", "The isomer shift is against a source in Pt, from the density at the nucleus by a straight line that is fitted to the measured shifts of 12 sites. It misses those by nearly a fifth of their range, so the shift isn't given as a value."]}, "run_times": {"this_property": ["r²SCAN+rVV10 single point with electric field gradients (8 atoms, 200 k-points): 16 s on 4 vCPUs (Intel Xeon).", "r²SCAN+rVV10 single point (8 atoms, 200 k-points): 35 s on 4 vCPUs (AMD EPYC).", "Together these used 3.4 vCPU-minutes."]}}